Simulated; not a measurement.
{"formula": "Sm2CoGa8", "space_group": "P4/mmm", "property": "plasma frequency and Fermi velocity", "method": {"name": "r²SCAN", "program": "Our DFT code and BoltzTraP2 26.3.1", "known_error": "In our tests on 28 metals, its plasma frequencies missed the measured ones by 13% in the median and were mostly too high, most of all in the magnets Fe and FeSn, at 1.7 and 2.6 times the measured."}, "notes": ["BoltzTraP2 interpolated the bands from 1656 irreducible k-points. The sums over the Fermi surface are at 300 K, without spin–orbit coupling. The plasma frequency is Drude's, unscreened. All electrons are taken to have one mean free path λ, which isn't calculated. Correlations that make electrons heavier are left out.", "The remaining notes are on the crystal's structure and ground state.", "Sm is calculated as trivalent, with its 4f electrons held in the core, so their moment and levels are left out. Its PAW file is pslibrary's, regenerated with an added f projector that was set by agreement with VASP.", "r²SCAN puts the magnetic metals Cr, Fe and Co too low in energy beside many of their compounds, so one that has been made can seem unstable, most of all where that element is among its competing phases."], "values": {"plasma_frequency_eV": 4.96, "rms_fermi_velocity_1e5_m_per_s": 7.18, "resistivity_times_mean_free_path_1e-16_ohm_m2": 15.2, "lowest_plasma_frequency_eV": 3.19, "highest_plasma_frequency_eV": 5.64, "resistivity_times_mean_free_path_along_best_axis_1e-16_ohm_m2": 12.0, "resistivity_times_mean_free_path_along_worst_axis_1e-16_ohm_m2": 32.3}, "structure": {"cell": {"a": 4.244, "c": 11.161}, "sites": [["Sm", "2g", 0, 0, 0.3044], ["Co", "1a", 0, 0, 0], ["Ga", "2e", 0, 0.5, 0.5], ["Ga", "2h", 0.5, 0.5, 0.3017], ["Ga", "4i", 0, 0.5, 0.1133]], "relaxed_in": "r²SCAN", "starting_structure": "a calculated one from the Materials Project"}, "ground_state": {"method": "r²SCAN", "program": "our DFT code", "energy_above_hull_meV_per_atom": 42, "magnetic_order_without_4f_moments": "none"}, "notes_on_the_results": {"notes": ["The plasma frequency is 5.64 eV in the ab plane and 3.19 along c, with a root mean square of 4.96. On their own k-mesh, these sums have 0.33 states per eV and atom at the Fermi level.", "The resistivity times λ is 12.0 × 10⁻¹⁶ Ω m² in the ab plane and 32.3 along c, with a harmonic mean of 15.2."]}, "run_times": {"this_property": ["Our DFT code, r²SCAN single point with band energies (11 atoms, 256 k-points, bands at 50 k-points): 25 s on 4 vCPUs (AMD EPYC).", "Our DFT code, r²SCAN single point with band energies, 8 runs (11 atoms, 256 k-points): from 10 s (bands at 105 k-points) to 44 s (bands at 1,656 k-points) on 16 vCPUs (AMD EPYC), summing to 2.8 min.", "BoltzTraP2, band interpolation and Boltzmann transport, 5 runs (11 atoms, 7 bands): from 5 s (105 irreducible k-points) to 21 s (1,656 irreducible k-points) on 4 vCPUs (Intel Xeon), summing to 46 s.", "Together these used 50 vCPU-minutes."]}}